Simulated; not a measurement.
{"material": "amorphous Si₂₃Ge₂₂S₅₅", "family": "infrared chalcogenide glasses", "design": {"base": "S", "second": "Si", "second_percent": 23, "third": "Ge", "third_percent": 22, "fourth": null, "fourth_percent": 0}, "nominal_atomic_percent": {"Ge": 22.0, "S": 55.0, "Si": 23.0}, "method": "One cell of this glass, which learned potentials quenched from the melt and DFT then relaxed. One cell's values scatter about the glass's. The melts were cooled under a load, which was chosen to bring six trial glasses near their measured densities. So fast a quench leaves more disorder than a real glass has, and the composition may really crystallise or unmix. VASP then calculated the cells in r²SCAN+rVV10 at one k-point, without spin. A cell counts as relaxed if no force is over 0.15 eV/Å. A learned potential proposes how the ions follow a strain or a field, and directions in which it slides are pinned. That can leave one cell's modulus a fifth too high. The moduli are Voigt's averages, an upper bound. Neighbours are counted within 0.4 Å of the sum of their covalent radii but not across four-membered rings, and their means are over the atoms. The mean bond length averages each kind of bond's median. The formation energy is from the elements' crystals and molecules, whose runs had their own cutoff and k-meshes, with no correction. The electrons' responses are plain r²SCAN's. The spectrum is of independent electrons on a finer mesh, with the empty bands raised by HSE06's shift. Tauc's line is fitted where α is 100,000 to 400,000 per cm. The index is at 1550 nm, from that spectrum alone. The index leaves out the defects' absorption, below the Tauc gap or under 0.25 eV in r²SCAN. A nearly gapless cell's index can be a fifth from the others'.", "check_against_measurements": {"summary": "Against measurements on chalcogenide films and glasses, this method's mean error, and its root-mean-square error in a change, were: density 3% low and 4% (32 cases, and 1 with no value); Young's modulus 14% low and 20% (32 cases); index 7% high and 11% (18 cases); dielectric constant κ 4% high and 24% (8 cases, and 2 with no value); Tauc gap 22% low and 29% (27 cases). Over amorphous materials of all sorts, they were 1% high and 2% for 50 bond lengths, and 1% high and 13% for 53 coordination numbers. Between like materials the Tauc gap did no better than predicting no change. There were too few cases to judge dielectric constant κ. No formation energy or thermal conductivity was compared.", "properties": {"density": {"bar": "met", "least_change_taken_as_resolved": "10%"}, "Young's modulus": {"bar": "missed, with an error in a change of 20%, against a bar of 13% and 44% for predicting no change", "least_change_taken_as_resolved": "22%"}, "refractive index": {"bar": "missed, with an error in a change of 11%, against a bar of 3.5% and 22% for predicting no change", "least_change_taken_as_resolved": "13%"}, "mean bond length": {"bar": "missed, with an error in a change of 2.7% among films, against a bar of 2% and 22% for predicting no change", "least_change_taken_as_resolved": "4%"}, "mean coordination number": {"bar": "missed, with an error in a change of 13% (15% among films), against a bar of 10% and 69% for predicting no change", "least_change_taken_as_resolved": "17%"}}, "failed": {"Tauc gap, between like materials": "an error in a change of 29%, against a bar of 9% and 24% for predicting no change"}}, "atoms_in_the_cell": {"Ge": 22, "S": 55, "Si": 23}, "density_g_per_cm3": 2.554, "youngs_modulus_gpa": 23.102, "mean_coordination": 2.9, "mean_bond_length_angstrom": 2.255, "formation_energy_ev_per_atom": -0.412, "bulk_modulus_gpa": 14.36, "shear_modulus_gpa": 9.377, "failures": [], "structure_from_the_learned_potential": {"cubic_cell_side_angstrom": 13.793, "positions_angstrom": {"Ge": [[0.624, 10.113, 5.248], [6.949, 5.02, 6.714], [8.689, 9.721, 8.226], [4.291, 2.679, 7.021], [8.504, 10.622, 5.888], [10.609, 11.752, 4.682], [7.651, 7.927, 0.336], [1.298, 4.007, 4.652], [8.19, 10.661, 10.57], [10.903, 12.951, 8.978], [13.563, 0.296, 6.333], [12.763, 10.219, 10.765], [10.898, 13.109, 11.548], [11.295, 12.881, 2.482], [3.874, 3.986, 4.851], [12.275, 11.027, 8.316], [12.738, 11.767, 6.022], [0.803, 7.552, 5.171], [13.167, 0.763, 2.318], [7.678, 13.077, 6.428], [0.542, 1.542, 4.36], [10.557, 8.654, 1.583]], "S": [[0.913, 13.558, 1.043], [5.106, 11.661, 12.257], [9.446, 0.012, 1.577], [11.572, 11.752, 0.578], [2.556, 0.596, 4.148], [10.504, 10.785, 11.385], [13.108, 5.24, 11.311], [6.476, 2.531, 6.037], [12.162, 2.365, 12.914], [11.212, 3.594, 2.411], [0.933, 10.383, 0.177], [5.44, 5.869, 4.861], [11.796, 8.29, 13.524], [8.24, 8.734, 4.646], [2.964, 8.726, 12.013], [3.293, 3.768, 10.535], [9.975, 6.725, 2.575], [8.698, 12.942, 8.516], [2.741, 7.376, 4.046], [5.099, 9.337, 5.704], [2.3, 10.883, 3.943], [8.095, 8.399, 11.623], [0.718, 3.982, 1.201], [11.268, 7.943, 9.986], [5.53, 8.898, 0.648], [6.144, 5.791, 10.27], [9.671, 0.126, 5.1], [10.378, 2.44, 7.293], [8.768, 9.833, 1.237], [5.036, 0.583, 9.782], [5.865, 2.929, 12.307], [3.513, 6.715, 7.541], [1.046, 7.334, 1.12], [8.888, 5.36, 5.436], [12.942, 2.233, 9.37], [8.038, 7.499, 7.906], [5.399, 9.256, 9.621], [4.771, 3.17, 2.93], [11.176, 7.99, 6.273], [0.708, 7.162, 9.019], [4.245, 5.776, 13.366], [6.491, 0.101, 3.473], [10.172, 5.308, 13.356], [13.313, 12.666, 11.652], [1.934, 10.004, 7.11], [8.268, 2.811, 3.22], [1.616, 0.268, 7.6], [9.949, 3.686, 10.56], [1.027, 4.224, 6.928], [13.483, 5.742, 4.057], [2.796, 11.603, 9.993], [4.476, 12.481, 6.347], [12.367, 9.284, 2.813], [11.694, 5.305, 7.959], [2.991, 0.698, 12.266]], "Si": [[3.973, 13.022, 11.068], [4.081, 10.232, 11.008], [13.408, 8.924, 0.957], [3.236, 0.499, 6.192], [13.535, 12.159, 13.736], [4.71, 7.803, 12.848], [12.704, 2.762, 1.147], [4.291, 2.011, 11.196], [9.075, 7.366, 6.068], [8.541, 0.705, 3.311], [11.893, 1.036, 7.901], [6.352, 2.208, 3.91], [4.889, 4.716, 11.629], [10.958, 9.074, 8.111], [11.386, 4.173, 12.046], [4.135, 7.426, 5.631], [11.281, 3.469, 8.902], [3.418, 10.707, 5.755], [1.438, 6.299, 7.196], [12.602, 6.35, 9.544], [11.23, 5.49, 1.423], [13.561, 5.793, 1.813], [6.149, 7.794, 11.036]]}}, "structure_relaxed_by_dft": {"cubic_cell_side_angstrom": 13.761, "positions_angstrom": {"Ge": [[0.59, 10.085, 5.253], [6.96, 5.034, 6.695], [8.68, 9.684, 8.207], [4.296, 2.595, 7.046], [8.394, 10.62, 5.872], [10.545, 11.73, 4.713], [7.614, 7.926, 0.413], [1.316, 4.019, 4.672], [8.209, 10.608, 10.554], [10.89, 12.908, 8.92], [13.537, 0.346, 6.303], [12.885, 10.271, 10.764], [10.85, 13.1, 11.464], [11.275, 12.823, 2.511], [3.901, 3.988, 4.876], [12.301, 10.998, 8.325], [12.69, 11.768, 6.026], [0.784, 7.518, 5.194], [13.135, 0.758, 2.317], [7.619, 13.181, 6.448], [0.563, 1.577, 4.34], [10.563, 8.663, 1.587]], "S": [[0.933, 13.508, 1.069], [5.058, 11.656, 12.187], [9.445, 0.032, 1.582], [11.559, 11.762, 0.556], [2.541, 0.528, 4.125], [10.556, 10.744, 11.294], [13.068, 5.198, 11.298], [6.454, 2.562, 5.997], [12.049, 2.345, 12.895], [11.199, 3.591, 2.438], [0.963, 10.366, 0.153], [5.468, 5.856, 4.809], [11.786, 8.258, 13.495], [8.24, 8.692, 4.648], [2.949, 8.698, 11.944], [3.268, 3.788, 10.473], [9.988, 6.748, 2.629], [8.638, 12.929, 8.514], [2.716, 7.332, 4.037], [5.096, 9.277, 5.693], [2.294, 10.776, 3.928], [8.109, 8.329, 11.647], [0.697, 3.956, 1.164], [11.252, 7.927, 9.994], [5.481, 8.922, 0.628], [6.133, 5.772, 10.233], [9.637, 0.163, 5.099], [10.292, 2.427, 7.307], [8.78, 9.856, 1.231], [5.013, 0.589, 9.698], [5.824, 2.896, 12.253], [3.517, 6.655, 7.503], [1.058, 7.296, 1.11], [8.906, 5.329, 5.438], [12.867, 2.192, 9.375], [8.054, 7.457, 7.903], [5.428, 9.235, 9.602], [4.685, 3.122, 2.928], [11.201, 7.959, 6.282], [0.724, 7.129, 9.037], [4.261, 5.759, 13.332], [6.46, 0.093, 3.481], [10.134, 5.326, 13.368], [13.32, 12.674, 11.613], [1.928, 9.956, 7.106], [8.211, 2.818, 3.176], [1.627, 0.358, 7.592], [9.886, 3.705, 10.557], [0.99, 4.214, 6.929], [13.451, 5.694, 4.06], [2.764, 11.554, 9.909], [4.469, 12.415, 6.302], [12.391, 9.311, 2.786], [11.686, 5.265, 7.958], [2.921, 0.702, 12.152]], "Si": [[3.927, 12.999, 10.977], [4.061, 10.215, 10.948], [13.407, 8.91, 0.93], [3.234, 0.462, 6.156], [13.529, 12.14, 13.691], [4.685, 7.792, 12.81], [12.646, 2.751, 1.131], [4.247, 2.012, 11.119], [9.096, 7.338, 6.069], [8.499, 0.718, 3.295], [11.838, 1.039, 7.86], [6.309, 2.2, 3.877], [4.875, 4.692, 11.587], [10.952, 9.057, 8.112], [11.327, 4.184, 12.038], [4.134, 7.377, 5.596], [11.228, 3.449, 8.909], [3.406, 10.633, 5.738], [1.427, 6.281, 7.207], [12.562, 6.338, 9.542], [11.199, 5.497, 1.453], [13.534, 5.77, 1.813], [6.166, 7.766, 11.022]]}}, "run_times": ["melt and quench on a learned NEP in LAMMPS, and an anneal on PET-MAD-S 1.6, 6 runs (100 atoms): 1,039 to 1,468 s each on 4 vCPUs (AMD EPYC).", "r²SCAN+rVV10 relaxation in VASP, 6 runs (100 atoms): 209 to 1,482 s each on 16 vCPUs (AMD EPYC, Intel Xeon).", "r²SCAN response to a field in VASP, 4 runs (100 atoms): 1,541 to 2,451 s each on 16 vCPUs (AMD EPYC, Intel Xeon).", "r²SCAN+rVV10 elastic constants in VASP, 6 runs (100 atoms): 635 to 1,694 s each on 16 vCPUs (AMD EPYC, Intel Xeon).", "HSE06 levels in VASP, 4 runs (100 atoms): 88 to 168 s each on 16 vCPUs (AMD EPYC, Intel Xeon).", "r²SCAN optical spectrum in VASP, 4 runs (100 atoms): 525 to 818 s each on 16 vCPUs (AMD EPYC).", "r²SCAN+rVV10 force constants in VASP, with no result: 526 s on 16 vCPUs (AMD EPYC).", "r²SCAN+rVV10 force constants in VASP, 2 runs (100 atoms): 424 to 978 s each on 16 vCPUs (AMD EPYC, Intel Xeon)."]}